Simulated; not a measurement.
{"formula": "GeTe", "space_group": "R3m", "property": "a dopant's or impurity's charge states, levels and formation energy", "of": {"defect": "Sb on Te's site"}, "series": ["Guests on Te's site in GeTe (R3m)", "Sb on Te's site in different crystals"], "results": {"r²SCAN+rVV10": {"method": {"name": "r²SCAN+rVV10 supercell at one k-point, searched from several starting structures in PBEsol, corrected for its size, and set against HSE06's band edges, with the energies of the states that are stable or nearly so from a larger supercell of 100 atoms at four k-points", "program": "VASP 6.6.1 for the supercells and the alignment of the band edges, and our DFT code for the host's permittivities, gap in HSE06 and competing phases, with our own scripts for the search, the relaxations and the size correction", "known_error": "As it's run here, 23 levels of single acceptors were 0.20 eV from measured ones on average, or 48% of their mean depth, and mostly too deep. It gave no value for 1 more, which may be the harder ones. For impurities of all sorts it missed our pass mark in Ge, since it lacked over a fifth of the levels and it often mistook the change from one guest to another: 29 levels were 24% of the gap off on average, and mostly too high. The tests of the method as it's run here weren't blind: the calculation, and our rules for which values count, were refined after results on those cases had been seen, though nothing was fitted to them. With earlier builds and no larger supercell, a blind test missed our pass mark on 15 acceptors, whose depths were 0.20 eV from measured ones on average (75% of the mean depth), and mostly too large. Formation energies were checked only for 8 interstitial 3d metals in Si, and were 0.43 eV (16%) from measured ones on average, and mostly too low.", "formation_energies": "They are VASP's, all shifted by under 0.01 eV, which is our DFT code's difference from it on single points at a charge of −1, each with its own elements. That is because VASP's PAW files here are lighter."}, "values": {"host_band_gap_in_HSE06_eV": 0.72, "stable_charges": [0, -1], "transition_levels": [{"charges": "0/-1", "rests_on": "a hydrogen-like model with r²SCAN's band mass", "above_valence_band_eV": 0.0, "below_conduction_band_eV": 0.72, "kind": "shallow acceptor"}], "formation_energy_with_fermi_level_at_valence_band_top_eV": {"0": 0.87, "-1": 0.87}, "formation_energy_with_fermi_level_in_mid_gap_eV": 0.51, "growth_for_these_energies": {"favours_the_defect": "most", "chemical_potentials_from_elements_at_0_K_eV": {"Sb": -0.28, "Te": -0.08}, "in_equilibrium_with": ["elemental Ge", "solid GeSbTe₃ (structure by analogy)"]}}, "bader_charges": {"method": "Bader's partition of r²SCAN+rVV10's density in our DFT code, on VASP's structures and spins, in units of e. They are usually much smaller than formal charges.", "by_the_cell's_charge": {"−1": {"guest": -0.24, "atom_that_it_replaces": -0.39, "nearest_neighbours": [{"element": "Ge", "count": 6, "mean_charge": 0.31, "in_the_perfect_crystal": 0.39}]}}}, "second_code": {"method": "Our DFT code repeated the stable states in r²SCAN+rVV10 as single points on VASP's structures and spins, with its own PAW files and its own energies of the elements. It then searched each for a lower electronic state, with the spin free and the atoms held. The structures, the band edges, any change in a larger supercell and any hydrogen-like estimate are taken from the first calculation, so those aren't checked.", "formation_energy_from_the_elements_in_mid_gap": {"VASP_eV": 0.32, "dft_eV": 0.32, "difference_as_percent": 0.9}, "search_by_charge": {"−1": "It found no state more than 0.05 eV lower."}}}, "HSE06": {"method": {"name": "HSE06 supercell at one k-point, with the atoms relaxed from where r²SCAN+rVV10 left them after a search in PBEsol, and corrected for its size, with r²SCAN+rVV10's changes of energy in a larger supercell of 100 atoms at four k-points", "program": "Our DFT code, after the semilocal runs in VASP 6.6.1, with our own scripts for the search, the relaxations and the size correction", "known_error": "As it's run here, 22 levels of single acceptors were 0.12 eV from measured ones on average, or 29% of their mean depth. It gave no value for 2 more, which may be the harder ones. For impurities of all sorts it missed our pass mark in Ge, since it lacked over a fifth of the levels and it often mistook the change from one guest to another: 30 levels were 24% of the gap off on average, and mostly too high. The tests of the method as it's run here weren't blind: the calculation, and our rules for which values count, were refined after results on those cases had been seen, though nothing was fitted to them."}, "values": {"host_band_gap_eV": 0.72, "stable_charges": [0, -1], "transition_levels": [{"charges": "0/-1", "rests_on": "a hydrogen-like model with r²SCAN's band mass", "above_valence_band_eV": 0.0, "below_conduction_band_eV": 0.72, "kind": "shallow acceptor"}]}}, "DD-RSH-CAM": {"method": {"name": "DD-RSH-CAM supercell at one k-point, with the atoms relaxed from where r²SCAN+rVV10 left them after a search in PBEsol, and corrected for its size, with r²SCAN+rVV10's changes of energy in a larger supercell of 100 atoms at four k-points", "program": "Our DFT code, after the semilocal runs in VASP 6.6.1, with our own scripts for the search, the relaxations and the size correction", "known_error": "As it's run here, 20 levels of single acceptors were 0.53 eV from measured ones on average, or 122% of their mean depth, and mostly too deep. We count that as a miss. It gave no value for 4 more, which may be the harder ones. For impurities of all sorts it missed our pass mark in Ge, since it lacked over a fifth of the levels and it often mistook the change from one guest to another: 30 levels were 23% of the gap off on average, and mostly too high. The tests of the method as it's run here weren't blind: the calculation, and our rules for which values count, were refined after results on those cases had been seen, though nothing was fitted to them."}, "values": {"host_band_gap_eV": 0.54, "stable_charges": [0, -1], "transition_levels": [{"charges": "0/-1", "rests_on": "a hydrogen-like model with r²SCAN's band mass", "above_valence_band_eV": 0.0, "below_conduction_band_eV": 0.54, "kind": "shallow acceptor"}]}}}, "agreement": "The functionals r²SCAN+rVV10, HSE06 and DD-RSH-CAM agree that this defect can turn negative (an acceptor level), and that it is stable at a charge of 0 and −1. A level counts here however deep it is, and needn't dope the crystal. The one level that can be compared is (0/−1): r²SCAN+rVV10, HSE06 and DD-RSH-CAM make it shallow by the same hydrogen-like model, and differ by under 1% of the gap. These results aren't independent: the hybrids start from r²SCAN+rVV10's structures and spins, or from each other's, and try no other charge, and r²SCAN+rVV10 takes HSE06's band edges.", "formation_energy_from_the_elements_in_mid_gap": {"about": "The guest comes from its element at 0 K, and any atom that it replaces returns to its own, so no compound limits their chemical potentials. The Fermi level is in the middle of HSE06's gap, and each method has its own lowest charge there. The elements have r²SCAN's structures and magnetic orders in each method, but for weak moments and moves worth under 0.05 eV, and any change that r²SCAN found in a larger supercell is added in each. Unless it's noted otherwise, the r²SCAN and rev-vdW-DF2 values are VASP's, shifted by our DFT code's difference from it on single points in r²SCAN. The HSE06 value comes from the same code and supercells as its levels, with no dispersion forces. The rev-vdW-DF2 value comes from single points in VASP on r²SCAN's structures and spins, at each charge within 0.5 eV of the lowest in r²SCAN. HSE06's and rev-vdW-DF2's formation energies haven't been checked against measurements.", "r²SCAN+rVV10": {"program": "VASP, shifted towards our DFT code", "charge": -1, "energy_eV": 0.32}, "HSE06": {"program": "our DFT code", "charge": -1, "energy_eV": 0.35, "by_charge_with_fermi_level_at_valence_band_top_eV": {"−1": 0.71}}, "rev-vdW-DF2": {"program": "VASP, shifted towards our DFT code", "charge": -1, "energy_eV": 0.35}, "agreement": {"on_the_sign": "they agree", "spread_eV": 0.03, "spread_as_percent_of_the_mean_size": 9}}, "explaining_quantities": {"about": "These are for the first supercell, and the charges that came out stable, except those whose energy is only an estimate. Each functional relaxes from the last one's structure, and stops once it's predicted to gain under 8 meV more (16 in r²SCAN, after its first step), so distances may be a few hundredths of an Å off its own minimum, or still the last one's. One k-point can split bonds that should be equal, by as much as 6% for a soft centre in a narrow gap, and so a splitting of that size doesn't show a real distortion. A guest's move off its site may be false too. Orbitals are Kohn–Sham ones at the supercell's one k-point, which misses the band edges, and count from that functional's own valence-band top with no correction for the cell's charge, so they aren't transition levels. The nearest atoms needn't all be bonded.", "host_band_edges_on_r²SCAN+rVV10's_structure_with_the_mean_potentials_aligned": {"r²SCAN+rVV10": {"valence_band_top_eV": 0.0, "conduction_band_bottom_eV": 0.52}, "HSE06": {"valence_band_top_eV": -0.11, "conduction_band_bottom_eV": 0.61}}, "host_static_permittivity_in_r²SCAN_principal_values": [39.2, 105.8, 105.8], "r²SCAN+rVV10": {"moments_and_shares": "within VASP's atomic spheres", "nearest_atoms_of_the_replaced_atom_Å": {"Ge": [2.8, 2.86, 2.86, 3.17, 3.18, 3.23]}, "by_charge": {"-1": {"no_atom_moved_in_this_functional": true, "nearest_atoms_Å": {"Ge": [2.75, 2.8, 2.8, 3.03, 3.05, 3.06]}, "guest_off_its_site_Å": 0.08, "largest_move_of_a_host_atom_Å": 0.12, "the_cell's_moment_μB": 0, "highest_filled_orbital": {"eV": -0.34, "percent_on_the_guest": 4}, "lowest_empty_orbital": {"eV": 0.86, "percent_on_the_guest": 1}}}}, "HSE06": {"moments_and_shares": "Hirshfeld's and Voronoi's, in our DFT code", "nearest_atoms_of_the_replaced_atom_Å": {"Ge": [2.8, 2.86, 2.86, 3.18, 3.18, 3.23]}, "by_charge": {"-1": {"no_atom_moved_in_this_functional": true, "nearest_atoms_Å": {"Ge": [2.75, 2.79, 2.79, 3.04, 3.05, 3.07]}, "guest_off_its_site_Å": 0.08, "largest_move_of_a_host_atom_Å": 0.12, "the_cell's_moment_μB": 0, "highest_filled_orbital": {"eV": -0.41, "percent_on_the_guest": 6}, "lowest_empty_orbital": {"eV": 1.11, "percent_on_the_guest": 1}}}}, "DD-RSH-CAM": {"moments_and_shares": "Hirshfeld's and Voronoi's, in our DFT code", "nearest_atoms_of_the_replaced_atom_Å": {"Ge": [2.81, 2.87, 2.87, 3.17, 3.17, 3.22]}, "by_charge": {"-1": {"no_atom_moved_in_this_functional": true, "nearest_atoms_Å": {"Ge": [2.76, 2.8, 2.8, 3.03, 3.04, 3.05]}, "guest_off_its_site_Å": 0.08, "largest_move_of_a_host_atom_Å": 0.12, "the_cell's_moment_μB": 0, "highest_filled_orbital": {"eV": -0.4, "percent_on_the_guest": 5}, "lowest_empty_orbital": {"eV": 0.91, "percent_on_the_guest": 1}}}}}, "structure": {"host": {"relaxed_in": "r²SCAN+rVV10", "relaxed_by": "our DFT code", "cell": {"a": 4.171, "c": 10.808}, "sites": [["Ge", "3a", 0, 0, 0], ["Te", "3a", 0, 0, 0.4678]], "starting_structure": "a calculated one from the Materials Project"}, "defect_in_r²SCAN+rVV10": {"supercell_vectors_Å": [[0.0, 0.0, -10.808], [10.428, 6.021, -3.603], [0.0, -12.042, -3.603]], "the_16_nearest_atoms_from_the_guest_by_charge_Å": {"-1": [["Ge", 1.99, 1.15, -1.51], ["Ge", -0.03, -2.35, -1.52], ["Ge", -2.05, 1.15, -1.52], ["Ge", 2.0, -1.18, 1.96], ["Ge", -0.02, 2.33, 1.96], ["Ge", -2.04, -1.17, 1.96], ["Te", -4.16, 0.01, -0.07], ["Te", -2.08, -3.61, -0.06], ["Te", 2.11, -3.6, -0.08], ["Te", -2.07, 3.62, -0.08], ["Te", 2.1, 3.62, -0.07], ["Te", 4.19, 0.0, -0.07], ["Te", 0.02, -2.4, 3.51], ["Te", -2.07, 1.22, 3.51], ["Te", 2.11, 1.22, 3.51], ["Te", -2.06, -1.19, -3.68]]}}}, "notes": {"on all the methods": ["Charges from +1 to −1 were calculated, in a supercell of 50 atoms whose images lie 10.8 Å apart. There, at one mean-value k-point, away from Γ, VASP relaxed 20 defect structures with PBEsol, and then, with r²SCAN+rVV10, the best at each charge that the defect held. A relaxation stops, often at its first step in the second functional, once it is predicted to gain under 4 meV more in the first or 8 meV in the second (16 after its first step), and that gain is counted. One that runs out of steps may have up to 50 meV left. The size correction (after Kumagai and Oba) uses a static permittivity of 39 to 106 by axis. Of the structures in PBEsol, 4 began from random distortions, at a charge of −1. Where PBEsol left other forms near the best there, the lowest few were relaxed in r²SCAN+rVV10 too. That stage found no clearly lower state that is counted.", "Only the nearest neighbours are listed, so longer bonds may be left out.", "Every value leaves out spin–orbit coupling, which in r²SCAN+rVV10 narrows the host's gap by 0.10 eV (20%).", "The host was relaxed with its symmetry kept. On a coarser k-mesh that both codes took, VASP's gap with the supercell's PAW files differs from our DFT code's in HSE06 by −0.020 eV (−2.7%), and in DD-RSH-CAM by +0.030 eV (+5.5%).", "DD-RSH-CAM's share of exact exchange comes from the electronic permittivity in r²SCAN, and wasn't made self-consistent. Fitted to the screening in the random-phase approximation on r²SCAN's bands, its inverse range is 1.21 Å⁻¹.", "The search can still miss a lower structure. In 91 settled defects of a random sample, twelve further random starting structures at each charge that they held lowered the least energy at some Fermi level by over 0.1 eV in 11, in r²SCAN's first supercell. The median of those falls was 0.4 eV (17% of the gap), and the largest 1.9 eV. Counting unstable charges too, 27 of 424 states fell by over 0.1 eV. This record's values include no such further random structures.", "To scale any error here, 0.1 eV is 14% of this crystal's gap in HSE06. The tests and other runs of ours that the methods' notes cite mostly used earlier builds of the programs."], "on r²SCAN+rVV10": ["Aligned by the mean electrostatic potential, HSE06's valence-band top lies 0.11 eV below r²SCAN+rVV10's, and its conduction-band bottom 0.09 eV above r²SCAN+rVV10's, whose gap is 0.52 eV with the supercell's settings. Unless it is said below, a deep level stays put while those edges move, so its depth changes by that edge's shift.", "With r²SCAN+rVV10, VASP also relaxed the states that are stable or nearly so in a larger supercell, of 100 atoms whose images lie 14.0 Å apart, and corrected them likewise. That changed their energies by +0.04 eV at −1. In that cell they and the perfect crystal were last relaxed with four k-points in place of one, which by itself changed their energies by up to 0.01 eV. One k-point had distorted the perfect crystal there, by 0.06 Å (root mean square), which the four undid. The first supercell keeps such a distortion, of 0.04 Å in r²SCAN+rVV10, so its structures are less sure. The results include those changes, while the structures are the first cell's. Any other charge takes the change of the nearest one that was repeated. Counting from the valence-band top, the first cell alone gave (0/−1) shallow, under 0.01 eV from the valence-band top by a hydrogen-like model.", "The level (0/−1) is shallow: no deeper state of its hole was found by a search that began in PBEsol, and a hydrogen-like model with a calculated band mass of 0.18 free-electron masses binds it by under 0.01 eV.", "At a charge of −1, it has 6 Ge at 2.75 to 3.06 Å, where Te had 6 Ge at 2.81 to 3.23 Å.", "The chemical potentials rest on energies at 0 K in r²SCAN+rVV10, by our DFT code, of the elements, the host and any competing phases, each relaxed within its symmetry and searched for lower magnetic states in small cells. Those phases were picked from lists of known and predicted crystals by earlier calculations and learned potentials' estimates, so one may have been missed. Unmeasured cells that seem to be only the host with a little of the guest weren't counted.", "The potentials depend on a compound of which our lists have no measured structure. If it isn't really so stable, the defect would usually cost less."], "on HSE06": ["Our DFT code then relaxed the perfect cell and two of the defect's structures in HSE06, on the same lattice but without dispersion forces. The perfect cell's atoms moved by up to 0.01 Å, which gained 0.01 eV, and the defect's structures were given the same moves beforehand. The valence-band top and the gap of 0.72 eV are HSE06's by our DFT code for the crystal's own cell, whose atoms were relaxed likewise, but on a k-mesh and with its symmetry kept. That hardly changed the gap.", "At each structure's end our DFT code searched for a lower electronic state, with the net spin free. The atoms were held in that search, so it can miss a state that is lower only once they have moved. For the states that count it found none more than 0.03 eV lower.", "With r²SCAN+rVV10, VASP also relaxed the states that are stable or nearly so in a larger supercell, of 100 atoms whose images lie 14.0 Å apart, and corrected them likewise. That changed their energies by +0.04 eV at −1. In that cell they and the perfect crystal were last relaxed with four k-points in place of one, which by itself changed their energies by up to 0.01 eV. One k-point had distorted the perfect crystal there, by 0.06 Å (root mean square), which the four undid. The first supercell keeps such a distortion, of 0.04 Å in r²SCAN+rVV10, so its structures are less sure. HSE06 wasn't run in that cell, and its energies at those charges are given the same changes. Any other charge takes the change of the nearest one that was repeated.", "As the Fermi level rises through the gap, the defect's charge goes from 0 to −1. (0/−1) is shallow: no deeper state of its hole was found, and a hydrogen-like model with a calculated band mass of 0.18 free-electron masses binds it by under 0.01 eV. No positive state was found to be stable in the gap.", "Counting from the valence-band top, the study from r²SCAN+rVV10's energies, in the same gap, has (0/−1) shallow, under 0.01 eV from the valence-band top by a hydrogen-like model.", "At a charge of −1, it has 6 Ge at 2.75 to 3.07 Å, where Te had 6 Ge at 2.81 to 3.24 Å.", "The defect's own relaxation in HSE06 gained 0.00 eV at 0 and 0.00 eV at −1.", "A shallow level's depth isn't the hybrid's own, since the model takes the mass and permittivity that the study in r²SCAN used."], "on DD-RSH-CAM": ["Our DFT code then relaxed the perfect cell and two of the defect's structures in DD-RSH-CAM, on the same lattice but without dispersion forces. The perfect cell's atoms moved by up to 0.01 Å, which gained 0.01 eV, and the defect's structures were given the same moves beforehand. The valence-band top and the gap of 0.54 eV are DD-RSH-CAM's by our DFT code for the crystal's own cell, whose atoms were relaxed likewise, but on a k-mesh and with its symmetry kept. That narrowed the gap by 0.01 eV. DD-RSH-CAM's share of exact exchange falls from 100% at short range to 3% at long range, which is the inverse of the crystal's electronic permittivity, and is half way between at 0.4 Å.", "At each structure's end our DFT code searched for a lower electronic state, with the net spin free. The atoms were held in that search, so it can miss a state that is lower only once they have moved. For the states that count it found none more than 0.03 eV lower.", "With r²SCAN+rVV10, VASP also relaxed the states that are stable or nearly so in a larger supercell, of 100 atoms whose images lie 14.0 Å apart, and corrected them likewise. That changed their energies by +0.04 eV at −1. In that cell they and the perfect crystal were last relaxed with four k-points in place of one, which by itself changed their energies by up to 0.01 eV. One k-point had distorted the perfect crystal there, by 0.06 Å (root mean square), which the four undid. The first supercell keeps such a distortion, of 0.04 Å in r²SCAN+rVV10, so its structures are less sure. DD-RSH-CAM wasn't run in that cell, and its energies at those charges are given the same changes. Any other charge takes the change of the nearest one that was repeated.", "As the Fermi level rises through the gap, the defect's charge goes from 0 to −1. (0/−1) is shallow: no deeper state of its hole was found, and a hydrogen-like model with a calculated band mass of 0.18 free-electron masses binds it by under 0.01 eV. No positive state was found to be stable in the gap.", "Counting from the valence-band top, the study from r²SCAN+rVV10's energies, in HSE06's gap of 0.7 eV, has (0/−1) shallow, under 0.01 eV from the valence-band top by a hydrogen-like model.", "At a charge of −1, it has 6 Ge at 2.76 to 3.05 Å, where Te had 6 Ge at 2.82 to 3.22 Å.", "The defect's own relaxation in DD-RSH-CAM gained 0.00 eV at 0 and 0.00 eV at −1.", "A shallow level's depth isn't the hybrid's own, since the model takes the mass and permittivity that the study in r²SCAN used."]}, "run_times": ["HSE06 single point, with a search for lower states, in our DFT code (50 atoms): 167 s on 8 vCPUs (AMD EPYC).", "HSE06 relaxation, with a search for lower states, in our DFT code (50 atoms): 144 s on 8 vCPUs (AMD EPYC).", "HSE06 band edges of the host in our DFT code (2 atoms): 6 s on 16 vCPUs (AMD EPYC).", "HSE06 relaxation of the host's own cell in our DFT code (2 atoms): 12 s on 8 vCPUs (AMD EPYC).", "HSE06 band edges of the host in our DFT code (2 atoms): 37 s on 8 vCPUs (Intel Xeon).", "HSE06 relaxation, with a search for lower states, in our DFT code, 2 runs (50 atoms): 11 to 13 s each on one H200.", "DD-RSH-CAM single point, with a search for lower states, in our DFT code (50 atoms): 220 s on 8 vCPUs (AMD EPYC).", "DD-RSH-CAM relaxation, with a search for lower states, in our DFT code (50 atoms): 124 s on 8 vCPUs (AMD EPYC).", "DD-RSH-CAM band edges of the host in our DFT code (2 atoms): 9 s on 16 vCPUs (AMD EPYC).", "DD-RSH-CAM relaxation of the host's own cell in our DFT code (2 atoms): 9 s on 8 vCPUs (AMD EPYC).", "DD-RSH-CAM band edges of the host in our DFT code (2 atoms): 42 s on 8 vCPUs (Intel Xeon).", "DD-RSH-CAM relaxation, with a search for lower states, in our DFT code, 2 runs (50 atoms): 15 to 24 s each on one H200.", "HSE06 single point of a reference in our DFT code, 2 runs (2 to 3 atoms): 18 to 22 s each on 8 vCPUs (AMD EPYC).", "r²SCAN+rVV10 single point, with a search for lower states, in our DFT code, 2 runs (50 atoms): 35 to 101 s each on 8 vCPUs (AMD EPYC, Intel Xeon).", "r²SCAN+rVV10 single point of a reference in our DFT code, 2 runs (2 to 3 atoms): 5 to 9 s each on 8 vCPUs (Intel Xeon)."]}